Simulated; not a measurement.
{"formula": "Ta5Nb", "space_group": "Cmmm", "property": "optical response and colour of a metal", "method": {"name": "r²SCAN", "program": "dft", "known_error": "In our tests on 21 metals, its reflectance near 633 nm missed the measured one by 4 percentage points in the median, but by 19 to 28 in copper, TiN and AuAl₂, and in an earlier test by 38 in VN."}, "notes": ["The spectrum is that of independent particles, without local fields or spin–orbit coupling. The free electrons' damping isn't calculated, but taken as 0.1 eV. The transitions between bands are smeared by 0.1 eV, and their lifetimes, which would smooth peaks and dips, are left out.", "A reflectance is a flat surface's at normal incidence, and the colour is that of its mirror reflection in daylight. They and ε are means over polarisations. The film is free-standing and has that mean ε, and the sunlight is AM1.5G. The sphere is far smaller than the wavelength, and a value for a range is a mean over photon energy. The dip is the lowest clear local minimum from 390 to 750 nm, and its place is only rough.", "The lowest plasmon is taken as the first energy at which ε₁ rises through zero with an ε₂ under 2, or under 5 if that zero is sharp. The strongest peak of energy loss can lie far higher. Over 8 eV ε₁ often grazes zero, so the plasmon can be many eV wide, and another zero could have counted. Its energy hasn't been tested against measurement."], "structure": {"cell": {"a": 4.671, "b": 9.904, "c": 4.683}, "sites": [["Ta", "2a", 0, 0, 0], ["Ta", "4i", 0, 0.3329, 0], ["Ta", "4j", 0, 0.1649, 0.5], ["Nb", "2c", 0.5, 0, 0.5]], "relaxed_in": "r²SCAN", "starting_structure": "a calculated one from the Alexandria database"}, "values": {"unscreened_plasma_energy_of_free_electrons_eV": 8.18, "least_unscreened_plasma_energy_over_polarisations_eV": 7.75, "polarisation_of_plasmon_and_onset": "none, as they are those of the mean ε", "lowest_plasmon_eV": 21.73, "interband_onset_eV": null, "reflectance_percent": {"450 nm": 44, "550 nm": 37, "633 nm": 52, "650 nm": 58}, "permittivity_at_633_nm": {"ε1": -3.9, "ε2": 7.2}, "dip_in_reflectance": {"wavelength_nm": 560, "reflectance_percent": 37}, "interband_ε2": {"0.5 eV": 15, "0.75 eV": 6.7, "1 eV": 6.4, "1.25 eV": 7.7, "1.5 eV": 7.6, "2 eV": 6.5, "3 eV": 16, "5 eV": 17}, "plasmonic_quality_−ε1/ε2_at_633_nm": 0.55, "colour_CIELAB": {"L*": 69, "a*": 10, "b*": -4, "C*": 10}, "sunlight_absorbed_by_an_opaque_piece_percent": 32, "daylight_through_a_10_nm_film_percent": 43, "width_of_hyperbolic_range_eV": 0.0, "absorption_of_a_small_sphere_in_water_um2_per_um3": {"400 to 700 nm": 18, "700 to 1350 nm": 3.7}, "mean_interband_ε2_from_800_to_2500_nm": 7.7}, "ground_state": {"method": "r²SCAN", "program": "dft", "energy_above_hull_meV_per_atom": 10, "magnetic_order": "none"}, "notes_on_the_results": {"notes": ["The free electrons' plasma energy is 8.18 eV (8.4 along a, 7.8 along b and 8.4 along c). The mean ε₁ first rises through zero at 2.11 eV, but with an ε₂ of 8.0 that is too damped to count as a plasmon. The lowest zero that is sharp, or has little loss, is the plasmon at 21.73 eV.", "Up to 8 eV, the mean ε₂ of the transitions between bands has local peaks of 7.8 at 1.4 eV, 17 at 3.3 eV and 23 at 5.5 eV. It is already over 1 at 0.3 eV, the lowest energy that is looked at, so no onset is given. A clear window, in which it stays under 1 just above the plasmon, is looked for only where the plasmon lies under 5 eV.", "At 633 nm, depending on the polarisation, it reflects 51% along a, 53% along b and 51% along c, a contrast of 2 points.", "Between 0.5 and 5 eV, a small sphere of it in water absorbs with its most prominent peak at 1.97 eV, where its cross-section for each volume is 29 μm² per μm³ and ε is −3.9 + 7.1i for the polarisation that absorbs most. The sphere's plasmon needs ε₁ near −3.5 and a small ε₂."]}, "run_times": {"this_property": ["r²SCAN single point with independent-particle optics (6 atoms, 640 k-points, 320-point k-mesh for the optics, 105 bands, k·p interpolation between the k-points): 97 s on 4 vCPUs (AMD EPYC)."]}}